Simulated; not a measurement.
{"material": "amorphous Ti₀.₆Er₀.₄O₁.₈ on GaN", "family": "amorphous insulators on GaN and silicon carbide", "design": {"channel": "GaN", "host": "Ti", "guest": "Er", "share": 0.4, "nitrogen": 0}, "what": "one periodic stack of amorphous Ti₀.₆Er₀.₄O₁.₈ and GaN(0001), with two interfaces", "formula": "Er16Ga120Ti24H18N120O81", "method": "Quenched from the melt with the learned potential PET-MAD, and partly relaxed in r²SCAN (our DFT code) with the channel's inner planes held. The barriers use this stack's line-up, HSE06 edges for the channel, and dielectric-dependent PBE0 edges for the vibrating glass. The channel is two mirrored halves, whose backs are capped with hydrogen and face each other across a gap.", "check_against_measurements": {"summary": "Barriers for holes were compared with 18 photoemission values from three groups, mostly of simple oxides on GaN. A change of insulator within one group's values was 0.63 eV off, against 1.03 eV for predicting no change, but among the metal oxides alone it was hardly better than predicting no change. Barriers for electrons failed the same check (1.6 eV off, no better than no change), and oxynitrides, the interface's own dipole and the other properties are unchecked.", "properties": {"barrier for holes": {"bar": "missed, with an error in a change of 0.63 eV, where 0.5 was allowed and predicting no change gives 1.03", "least_change_taken_as_resolved": "0.65 eV"}}, "failed": {"barrier for electrons": "an error in a change of 1.63 eV, against a bar of 0.50 and 1.60 for predicting no change"}}, "caveats": ["The learned potential treated Er as Y. DFT has Er with its 4f shell in the core, so the edges leave out any 4f levels.", "The hybrid's gaps of these glasses can miss those of real films by about 2 eV either way. Silica's is 9.9 eV against a measured 8.9 (Afanas'ev and Stesmans, 2000), and MgO's barriers on GaN are 2.3 eV for holes and 0.1 for electrons, against a measured 1.2 and 2.8 (Supardan and colleagues, 2019)."], "caution": "Some of these results are doubtful; see the notes after them.", "against_photoemission": "This very pair wasn't compared. In the check's TiO₂ on GaN, the insulator's conduction edge over the channel's valence edge is 0.53 eV above one group's measured value, and the barrier for holes is 0.34 eV above one group's measured value. This design may miss by another amount.", "quench_ps": 13.8, "barriers_ev": {"electrons": 1.131, "holes": 0.834}, "r2scan_gap_at_one_k_point_ev": 2.394, "largest_force_left_ev_angstrom": 0.019, "structure_from_learned_potential": {"lattice_angstrom": [[9.567, 5.524, 0.0], [-9.567, 5.524, 0.0], [0.0, 0.0, 47.765]], "sites_fractional": [["Ga", 0.0035, 0.5023, 0.5882], ["Ga", 0.1638, 0.8335, 0.5853], ["Ga", 0.9956, 0.0004, 0.5873], ["Ga", 0.1634, 0.3349, 0.5897], ["Ga", 0.3348, 0.6709, 0.5878], ["Ga", 0.3319, 0.1705, 0.5849], ["Ga", 0.4984, 0.4999, 0.5885], ["Ga", 0.6649, 0.8302, 0.5866], ["Ga", 0.4991, 0.0019, 0.5863], ["Ga", 0.6682, 0.3391, 0.5856], ["Ga", 0.8297, 0.6662, 0.5877], ["Ga", 0.8267, 0.167, 0.589], ["N", 0.1687, 0.6693, 0.5736], ["N", 0.3317, 0.0016, 0.5733], ["N", 0.1621, 0.1688, 0.5746], ["N", 0.331, 0.5002, 0.5753], ["N", 0.5002, 0.8353, 0.574], ["N", 0.4988, 0.3354, 0.5731], ["N", 0.6635, 0.6634, 0.5734], ["N", 0.8295, 0.0016, 0.5742], ["N", 0.6638, 0.1688, 0.5737], ["N", 0.8395, 0.5058, 0.5736], ["N", 0.9965, 0.8344, 0.574], ["N", 0.9971, 0.3323, 0.575], ["Ga", 0.1669, 0.6664, 0.5329], ["Ga", 0.3334, 0.0001, 0.5325], ["Ga", 0.1654, 0.1673, 0.5333], ["Ga", 0.333, 0.4996, 0.5338], ["Ga", 0.4999, 0.8332, 0.533], ["Ga", 0.5003, 0.3343, 0.5326], ["Ga", 0.6662, 0.6657, 0.5329], ["Ga", 0.8327, 0.0006, 0.5333], ["Ga", 0.6669, 0.167, 0.533], ["Ga", 0.8352, 0.5015, 0.533], ["Ga", 0.999, 0.8333, 0.533], ["Ga", 0.9997, 0.333, 0.5338], ["N", 0.0, 0.5, 0.5196], ["N", 0.1667, 0.8333, 0.5196], ["N", 0.0, 0.0, 0.5196], ["N", 0.1667, 0.3333, 0.5196], ["N", 0.3333, 0.6667, 0.5196], ["N", 0.3333, 0.1667, 0.5196], ["N", 0.5, 0.5, 0.5196], ["N", 0.6667, 0.8333, 0.5196], ["N", 0.5, 0.0, 0.5196], ["N", 0.6667, 0.3333, 0.5196], ["N", 0.8333, 0.6667, 0.5196], ["N", 0.8333, 0.1667, 0.5196], ["Ga", 0.0, 0.5, 0.4787], ["Ga", 0.1667, 0.8333, 0.4787], ["Ga", 0.0, 0.0, 0.4787], ["Ga", 0.1667, 0.3333, 0.4787], ["Ga", 0.3333, 0.6667, 0.4787], ["Ga", 0.3333, 0.1667, 0.4787], ["Ga", 0.5, 0.5, 0.4787], ["Ga", 0.6667, 0.8333, 0.4787], ["Ga", 0.5, 0.0, 0.4787], ["Ga", 0.6667, 0.3333, 0.4787], ["Ga", 0.8333, 0.6667, 0.4787], ["Ga", 0.8333, 0.1667, 0.4787], ["N", 0.1667, 0.6667, 0.4653], ["N", 0.3333, 1.0, 0.4653], ["N", 0.1667, 0.1667, 0.4653], ["N", 0.3333, 0.5, 0.4653], ["N", 0.5, 0.8333, 0.4653], ["N", 0.5, 0.3333, 0.4653], ["N", 0.6667, 0.6667, 0.4653], ["N", 0.8333, 1.0, 0.4653], ["N", 0.6667, 0.1667, 0.4653], ["N", 0.8333, 0.5, 0.4653], ["N", 0.0, 0.8333, 0.4653], ["N", 1.0, 0.3333, 0.4653], ["Ga", 0.1667, 0.6667, 0.4243], ["Ga", 0.3333, 1.0, 0.4243], ["Ga", 0.1667, 0.1667, 0.4243], ["Ga", 0.3333, 0.5, 0.4243], ["Ga", 0.5, 0.8333, 0.4243], ["Ga", 0.5, 0.3333, 0.4243], ["Ga", 0.6667, 0.6667, 0.4243], ["Ga", 0.8333, 1.0, 0.4243], ["Ga", 0.6667, 0.1667, 0.4243], ["Ga", 0.8333, 0.5, 0.4243], ["Ga", 0.0, 0.8333, 0.4243], ["Ga", 1.0, 0.3333, 0.4243], ["N", 0.0, 0.5, 0.4109], ["N", 0.1667, 0.8333, 0.4109], ["N", 0.0, 0.0, 0.4109], ["N", 0.1667, 0.3333, 0.4109], ["N", 0.3333, 0.6667, 0.4109], ["N", 0.3333, 0.1667, 0.4109], ["N", 0.5, 0.5, 0.4109], ["N", 0.6667, 0.8333, 0.4109], ["N", 0.5, 0.0, 0.4109], ["N", 0.6667, 0.3333, 0.4109], ["N", 0.8333, 0.6667, 0.4109], ["N", 0.8333, 0.1667, 0.4109], ["Ga", 0.0, 0.5, 0.3699], ["Ga", 0.1667, 0.8333, 0.3699], ["Ga", 0.0, 0.0, 0.3699], ["Ga", 0.1667, 0.3333, 0.3699], ["Ga", 0.3333, 0.6667, 0.3699], ["Ga", 0.3333, 0.1667, 0.3699], ["Ga", 0.5, 0.5, 0.3699], ["Ga", 0.6667, 0.8333, 0.3699], ["Ga", 0.5, 0.0, 0.3699], ["Ga", 0.6667, 0.3333, 0.3699], ["Ga", 0.8333, 0.6667, 0.3699], ["Ga", 0.8333, 0.1667, 0.3699], ["N", 0.1667, 0.6667, 0.3565], ["N", 0.3333, 1.0, 0.3565], ["N", 0.1667, 0.1667, 0.3565], ["N", 0.3333, 0.5, 0.3565], ["N", 0.5, 0.8333, 0.3565], ["N", 0.5, 0.3333, 0.3565], ["N", 0.6667, 0.6667, 0.3565], ["N", 0.8333, 1.0, 0.3565], ["N", 0.6667, 0.1667, 0.3565], ["N", 0.8333, 0.5, 0.3565], ["N", 0.0, 0.8333, 0.3565], ["N", 1.0, 0.3333, 0.3565], ["H", 0.3333, 1.0, 0.3352], ["H", 0.1667, 0.1667, 0.3352], ["H", 0.3333, 0.5, 0.3352], ["H", 0.5, 0.8333, 0.3352], ["H", 0.6667, 0.6667, 0.3352], ["H", 0.6667, 0.1667, 0.3352], ["H", 0.8333, 0.5, 0.3352], ["H", 0.0, 0.8333, 0.3352], ["H", 1.0, 0.3333, 0.3352], ["Ga", 0.0011, 0.4988, 0.0005], ["Ga", 0.1642, 0.833, 0.0013], ["Ga", 0.9974, 0.9989, 1.0], ["Ga", 0.1653, 0.3316, 0.0003], ["Ga", 0.332, 0.6658, 0.9992], ["Ga", 0.3336, 0.1677, 0.0025], ["Ga", 0.4985, 0.499, 0.9999], ["Ga", 0.6647, 0.8345, 0.9974], ["Ga", 0.4915, 0.9935, 0.9999], ["Ga", 0.6677, 0.3294, 0.0007], ["Ga", 0.8311, 0.6619, 0.9988], ["Ga", 0.835, 0.1657, 0.0003], ["N", 0.166, 0.6666, 0.0133], ["N", 0.3312, 0.0001, 0.0146], ["N", 0.1643, 0.1655, 0.0142], ["N", 0.3313, 0.4991, 0.0134], ["N", 0.4978, 0.8301, 0.0132], ["N", 0.5026, 0.3342, 0.0134], ["N", 0.666, 0.6673, 0.0118], ["N", 0.8311, 0.997, 0.0131], ["N", 0.6638, 0.1597, 0.0129], ["N", 0.8342, 0.498, 0.0139], ["N", 0.9951, 0.8308, 0.013], ["N", 0.9994, 0.3323, 0.0137], ["Ga", 0.167, 0.6665, 0.0543], ["Ga", 0.3336, 0.9999, 0.0549], ["Ga", 0.1658, 0.1665, 0.0547], ["Ga", 0.3331, 0.5002, 0.0542], ["Ga", 0.5001, 0.8327, 0.0539], ["Ga", 0.5009, 0.3341, 0.0545], ["Ga", 0.667, 0.6675, 0.0534], ["Ga", 0.8326, 0.999, 0.054], ["Ga", 0.6662, 0.1653, 0.054], ["Ga", 0.8338, 0.5002, 0.0543], ["Ga", 0.9989, 0.8329, 0.0541], ["Ga", 1.0, 0.3332, 0.0545], ["N", 0.0, 0.5, 0.0678], ["N", 0.1667, 0.8333, 0.0678], ["N", 0.0, 0.0, 0.0678], ["N", 0.1667, 0.3333, 0.0678], ["N", 0.3333, 0.6667, 0.0678], ["N", 0.3333, 0.1667, 0.0678], ["N", 0.5, 0.5, 0.0678], ["N", 0.6667, 0.8333, 0.0678], ["N", 0.5, 0.0, 0.0678], ["N", 0.6667, 0.3333, 0.0678], ["N", 0.8333, 0.6667, 0.0678], ["N", 0.8333, 0.1667, 0.0678], ["Ga", 0.0, 0.5, 0.1087], ["Ga", 0.1667, 0.8333, 0.1087], ["Ga", 0.0, 0.0, 0.1087], ["Ga", 0.1667, 0.3333, 0.1087], ["Ga", 0.3333, 0.6667, 0.1087], ["Ga", 0.3333, 0.1667, 0.1087], ["Ga", 0.5, 0.5, 0.1087], ["Ga", 0.6667, 0.8333, 0.1087], ["Ga", 0.5, 0.0, 0.1087], ["Ga", 0.6667, 0.3333, 0.1087], ["Ga", 0.8333, 0.6667, 0.1087], ["Ga", 0.8333, 0.1667, 0.1087], ["N", 0.1667, 0.6667, 0.1222], ["N", 0.3333, 1.0, 0.1222], ["N", 0.1667, 0.1667, 0.1222], ["N", 0.3333, 0.5, 0.1222], ["N", 0.5, 0.8333, 0.1222], ["N", 0.5, 0.3333, 0.1222], ["N", 0.6667, 0.6667, 0.1222], ["N", 0.8333, 1.0, 0.1222], ["N", 0.6667, 0.1667, 0.1222], ["N", 0.8333, 0.5, 0.1222], ["N", 0.0, 0.8333, 0.1222], ["N", 1.0, 0.3333, 0.1222], ["Ga", 0.1667, 0.6667, 0.1631], ["Ga", 0.3333, 1.0, 0.1631], ["Ga", 0.1667, 0.1667, 0.1631], ["Ga", 0.3333, 0.5, 0.1631], ["Ga", 0.5, 0.8333, 0.1631], ["Ga", 0.5, 0.3333, 0.1631], ["Ga", 0.6667, 0.6667, 0.1631], ["Ga", 0.8333, 1.0, 0.1631], ["Ga", 0.6667, 0.1667, 0.1631], ["Ga", 0.8333, 0.5, 0.1631], ["Ga", 0.0, 0.8333, 0.1631], ["Ga", 1.0, 0.3333, 0.1631], ["N", 0.0, 0.5, 0.1765], ["N", 0.1667, 0.8333, 0.1765], ["N", 0.0, 0.0, 0.1765], ["N", 0.1667, 0.3333, 0.1765], ["N", 0.3333, 0.6667, 0.1765], ["N", 0.3333, 0.1667, 0.1765], ["N", 0.5, 0.5, 0.1765], ["N", 0.6667, 0.8333, 0.1765], ["N", 0.5, 0.0, 0.1765], ["N", 0.6667, 0.3333, 0.1765], ["N", 0.8333, 0.6667, 0.1765], ["N", 0.8333, 0.1667, 0.1765], ["Ga", 0.0, 0.5, 0.2175], ["Ga", 0.1667, 0.8333, 0.2175], ["Ga", 0.0, 0.0, 0.2175], ["Ga", 0.1667, 0.3333, 0.2175], ["Ga", 0.3333, 0.6667, 0.2175], ["Ga", 0.3333, 0.1667, 0.2175], ["Ga", 0.5, 0.5, 0.2175], ["Ga", 0.6667, 0.8333, 0.2175], ["Ga", 0.5, 0.0, 0.2175], ["Ga", 0.6667, 0.3333, 0.2175], ["Ga", 0.8333, 0.6667, 0.2175], ["Ga", 0.8333, 0.1667, 0.2175], ["N", 0.1667, 0.6667, 0.2309], ["N", 0.3333, 1.0, 0.2309], ["N", 0.1667, 0.1667, 0.2309], ["N", 0.3333, 0.5, 0.2309], ["N", 0.5, 0.8333, 0.2309], ["N", 0.5, 0.3333, 0.2309], ["N", 0.6667, 0.6667, 0.2309], ["N", 0.8333, 1.0, 0.2309], ["N", 0.6667, 0.1667, 0.2309], ["N", 0.8333, 0.5, 0.2309], ["N", 0.0, 0.8333, 0.2309], ["N", 1.0, 0.3333, 0.2309], ["H", 0.3333, 1.0, 0.2523], ["H", 0.1667, 0.1667, 0.2523], ["H", 0.3333, 0.5, 0.2523], ["H", 0.5, 0.8333, 0.2523], ["H", 0.6667, 0.6667, 0.2523], ["H", 0.6667, 0.1667, 0.2523], ["H", 0.8333, 0.5, 0.2523], ["H", 0.0, 0.8333, 0.2523], ["H", 1.0, 0.3333, 0.2523], ["Er", 0.5107, 0.6762, 0.9313], ["Ti", 0.0947, 0.2818, 0.8113], ["O", 0.3807, 0.3701, 0.7063], ["O", 0.7299, 0.2782, 0.7088], ["Er", 0.3111, 0.1316, 0.8848], ["Ti", 0.5652, 0.1219, 0.7135], ["O", 0.5812, 0.4227, 0.79], ["O", 0.9817, 0.3332, 0.8292], ["O", 0.3118, 0.4828, 0.9197], ["Ti", 0.3228, 0.0054, 0.6383], ["O", 0.0387, 0.3388, 0.9154], ["Ti", 0.8327, 0.4785, 0.9459], ["O", 0.5441, 0.5138, 0.8412], ["O", 0.1774, 0.6572, 0.9184], ["O", 0.1607, 0.3395, 0.6296], ["O", 0.431, 0.1598, 0.7275], ["O", 0.9409, 0.515, 0.7303], ["O", 0.3166, 0.6616, 0.9602], ["Ti", 0.1832, 0.0199, 0.9455], ["O", 0.868, 0.0768, 0.9097], ["Er", 0.798, 0.4997, 0.7731], ["O", 0.3387, 0.3315, 0.7603], ["O", 0.1745, 0.8604, 0.9631], ["O", 0.0322, 0.1299, 0.8395], ["O", 0.9233, 0.817, 0.6749], ["O", 0.6832, 0.7204, 0.8101], ["O", 0.4879, 0.7549, 0.6949], ["O", 0.5016, 0.4756, 0.6268], ["O", 0.6123, 0.8418, 0.8445], ["Ti", 0.9927, 0.1637, 0.9372], ["O", 0.8229, 0.6753, 0.6269], ["O", 0.7913, 0.464, 0.8226], ["O", 0.6946, 0.3779, 0.6227], ["O", 0.059, 0.742, 0.7021], ["Er", 0.9675, 0.1633, 0.6553], ["O", 0.7723, 0.9147, 0.77], ["O", 0.3288, 0.5021, 0.6702], ["O", 0.1679, 0.9831, 0.8558], ["O", 0.5841, 0.1466, 0.9073], ["Ti", 0.2087, 0.535, 0.6473], ["O", 0.5903, 0.2095, 0.8227], ["O", 0.1678, 0.8482, 0.6246], ["Er", 0.555, 0.8755, 0.6555], ["O", 0.6585, 0.8047, 0.6249], ["O", 0.6516, 0.8447, 0.9592], ["Ti", 0.6763, 0.2923, 0.8866], ["O", 0.4481, 0.3418, 0.9127], ["O", 0.4638, 0.8426, 0.9167], ["O", 0.2872, 0.0147, 0.6733], ["O", 0.8752, 0.7201, 0.7539], ["Ti", 0.9312, 0.3513, 0.7108], ["Er", 0.0123, 0.6744, 0.6536], ["Er", 0.4604, 0.5339, 0.7884], ["O", 0.1277, 0.165, 0.6849], ["O", 0.0024, 0.4912, 0.9608], ["Er", 0.8167, 0.6198, 0.7088], ["O", 0.1601, 0.3275, 0.9612], ["O", 0.7824, 0.9557, 0.6677], ["O", 0.7821, 0.2471, 0.8641], ["O", 0.3202, 0.1571, 0.6239], ["Ti", 0.9295, 0.893, 0.7669], ["O", 0.9433, 0.3329, 0.6733], ["O", 0.0172, 0.0159, 0.9607], ["Ti", 0.158, 0.5062, 0.9353], ["O", 0.9203, 0.1944, 0.7236], ["O", 0.7949, 0.4416, 0.9087], ["Ti", 0.0154, 0.9535, 0.8387], ["O", 0.8555, 0.1553, 0.9616], ["O", 0.5414, 0.3261, 0.6665], ["O", 0.4897, 0.6028, 0.7377], ["O", 0.4868, 0.7611, 0.7872], ["O", 0.8551, 0.8225, 0.857], ["O", 0.5358, 0.3128, 0.8667], ["Ti", 0.6479, 0.8649, 0.8057], ["Er", 0.4792, 0.7963, 0.7416], ["O", 0.5694, 0.6363, 0.8878], ["Ti", 0.6663, 0.7179, 0.8517], ["Er", 0.9704, 0.2378, 0.8731], ["Ti", 0.3171, 0.8343, 0.9352], ["O", 0.8084, 0.3104, 0.7817], ["O", 0.5648, 0.0567, 0.6786], ["Er", 0.1097, 0.9647, 0.7002], ["O", 0.8052, 0.166, 0.6271], ["O", 0.0084, 0.9121, 0.8011], ["Er", 0.7242, 0.2676, 0.6578], ["O", 0.2649, 0.4242, 0.81], ["O", 0.0486, 0.5278, 0.6259], ["Ti", 0.4661, 0.3372, 0.736], ["O", 0.4706, 0.4872, 0.9614], ["O", 0.2685, 0.7497, 0.7375], ["O", 0.1697, 0.1528, 0.9195], ["O", 0.8155, 0.5078, 0.6704], ["Ti", 0.8258, 0.8456, 0.6461], ["O", 0.0353, 0.2223, 0.776], ["O", 0.1729, 0.629, 0.6749], ["Ti", 0.3327, 0.3456, 0.9391], ["Ti", 0.7723, 0.2512, 0.8195], ["Ti", 0.4738, 0.5819, 0.6984], ["Er", 0.3275, 0.3018, 0.6598], ["Ti", 0.6483, 0.4864, 0.6482], ["O", 0.3198, 0.175, 0.9635], ["Ti", 0.135, 0.6348, 0.7156], ["O", 0.6339, 0.6081, 0.6804], ["O", 0.2717, 0.9681, 0.9172], ["O", 0.738, 0.0728, 0.8088], ["Ti", 0.6084, 0.3841, 0.826], ["O", 0.4632, 0.97, 0.9617], ["O", 0.3455, 0.6777, 0.6271], ["Er", 0.6536, 0.0328, 0.9354], ["O", 0.0512, 0.0159, 0.7406], ["O", 0.2862, 0.3216, 0.8692], ["O", 0.4783, 0.9942, 0.6256], ["O", 0.9676, 0.9918, 0.6263], ["Er", 0.1486, 0.2651, 0.7327], ["O", 0.6984, 0.3261, 0.9629], ["O", 0.6008, 0.0246, 0.7396], ["O", 0.8258, 0.6241, 0.9609], ["Er", 0.8076, 0.1291, 0.7635], ["O", 0.1282, 0.453, 0.7193], ["O", 0.6552, 0.4583, 0.7365], ["Ti", 0.4587, 0.4398, 0.8773]]}, "structure_after_r2scan": {"lattice_angstrom": [[9.567, 5.524, 0.0], [-9.567, 5.524, 0.0], [0.0, 0.0, 47.765]], "sites_fractional": [["Ga", 0.0038, 0.5023, 0.5886], ["Ga", 0.164, 0.8327, 0.5856], ["Ga", 0.9964, 0.0002, 0.5873], ["Ga", 0.1641, 0.3343, 0.5899], ["Ga", 0.3351, 0.6698, 0.5879], ["Ga", 0.3327, 0.1695, 0.5861], ["Ga", 0.4994, 0.4991, 0.5889], ["Ga", 0.6656, 0.8299, 0.5868], ["Ga", 0.4993, 0.0002, 0.5867], ["Ga", 0.6691, 0.3384, 0.5862], ["Ga", 0.831, 0.6661, 0.5879], ["Ga", 0.8278, 0.167, 0.5896], ["N", 0.1693, 0.6689, 0.5737], ["N", 0.3323, 0.0012, 0.5737], ["N", 0.1638, 0.1684, 0.5749], ["N", 0.3321, 0.4996, 0.5755], ["N", 0.5008, 0.8343, 0.5741], ["N", 0.4995, 0.3343, 0.5737], ["N", 0.6643, 0.663, 0.5738], ["N", 0.8303, 0.0014, 0.5743], ["N", 0.6643, 0.1679, 0.5742], ["N", 0.8396, 0.5051, 0.5738], ["N", 0.9973, 0.8344, 0.574], ["N", 0.9981, 0.3324, 0.5753], ["Ga", 0.1669, 0.6664, 0.5331], ["Ga", 0.3336, 0.0003, 0.5328], ["Ga", 0.1659, 0.1674, 0.5335], ["Ga", 0.3332, 0.4995, 0.534], ["Ga", 0.5, 0.8332, 0.5331], ["Ga", 0.5003, 0.3341, 0.533], ["Ga", 0.6663, 0.6657, 0.5332], ["Ga", 0.8327, 0.0007, 0.5335], ["Ga", 0.6669, 0.1669, 0.5333], ["Ga", 0.8352, 0.5015, 0.5332], ["Ga", 0.999, 0.8332, 0.5331], ["Ga", 0.9997, 0.3331, 0.534], ["N", 0.0, 0.5, 0.5196], ["N", 0.1667, 0.8333, 0.5196], ["N", 0.0, 0.0, 0.5196], ["N", 0.1667, 0.3333, 0.5196], ["N", 0.3333, 0.6667, 0.5196], ["N", 0.3333, 0.1667, 0.5196], ["N", 0.5, 0.5, 0.5196], ["N", 0.6667, 0.8333, 0.5196], ["N", 0.5, 0.0, 0.5196], ["N", 0.6667, 0.3333, 0.5196], ["N", 0.8333, 0.6667, 0.5196], ["N", 0.8333, 0.1667, 0.5196], ["Ga", 0.0, 0.5, 0.4787], ["Ga", 0.1667, 0.8333, 0.4787], ["Ga", 0.0, 0.0, 0.4787], ["Ga", 0.1667, 0.3333, 0.4787], ["Ga", 0.3333, 0.6667, 0.4787], ["Ga", 0.3333, 0.1667, 0.4787], ["Ga", 0.5, 0.5, 0.4787], ["Ga", 0.6667, 0.8333, 0.4787], ["Ga", 0.5, 0.0, 0.4787], ["Ga", 0.6667, 0.3333, 0.4787], ["Ga", 0.8333, 0.6667, 0.4787], ["Ga", 0.8333, 0.1667, 0.4787], ["N", 0.1667, 0.6667, 0.4653], ["N", 0.3333, 1.0, 0.4653], ["N", 0.1667, 0.1667, 0.4653], ["N", 0.3333, 0.5, 0.4653], ["N", 0.5, 0.8333, 0.4653], ["N", 0.5, 0.3333, 0.4653], ["N", 0.6667, 0.6667, 0.4653], ["N", 0.8333, 1.0, 0.4653], ["N", 0.6667, 0.1667, 0.4653], ["N", 0.8333, 0.5, 0.4653], ["N", 0.0, 0.8333, 0.4653], ["N", 1.0, 0.3333, 0.4653], ["Ga", 0.1667, 0.6667, 0.4243], ["Ga", 0.3333, 1.0, 0.4243], ["Ga", 0.1667, 0.1667, 0.4243], ["Ga", 0.3333, 0.5, 0.4243], ["Ga", 0.5, 0.8333, 0.4243], ["Ga", 0.5, 0.3333, 0.4243], ["Ga", 0.6667, 0.6667, 0.4243], ["Ga", 0.8333, 1.0, 0.4243], ["Ga", 0.6667, 0.1667, 0.4243], ["Ga", 0.8333, 0.5, 0.4243], ["Ga", 0.0, 0.8333, 0.4243], ["Ga", 1.0, 0.3333, 0.4243], ["N", 0.0, 0.5, 0.4109], ["N", 0.1667, 0.8333, 0.4109], ["N", 0.0, 0.0, 0.4109], ["N", 0.1667, 0.3333, 0.4109], ["N", 0.3333, 0.6667, 0.4109], ["N", 0.3333, 0.1667, 0.4109], ["N", 0.5, 0.5, 0.4109], ["N", 0.6667, 0.8333, 0.4109], ["N", 0.5, 0.0, 0.4109], ["N", 0.6667, 0.3333, 0.4109], ["N", 0.8333, 0.6667, 0.4109], ["N", 0.8333, 0.1667, 0.4109], ["Ga", 0.0, 0.5, 0.3699], ["Ga", 0.1667, 0.8333, 0.3699], ["Ga", 0.0, 0.0, 0.3699], ["Ga", 0.1667, 0.3333, 0.3699], ["Ga", 0.3333, 0.6667, 0.3699], ["Ga", 0.3333, 0.1667, 0.3699], ["Ga", 0.5, 0.5, 0.3699], ["Ga", 0.6667, 0.8333, 0.3699], ["Ga", 0.5, 0.0, 0.3699], ["Ga", 0.6667, 0.3333, 0.3699], ["Ga", 0.8333, 0.6667, 0.3699], ["Ga", 0.8333, 0.1667, 0.3699], ["N", 0.1667, 0.6667, 0.3565], ["N", 0.3333, 1.0, 0.3565], ["N", 0.1667, 0.1667, 0.3565], ["N", 0.3333, 0.5, 0.3565], ["N", 0.5, 0.8333, 0.3565], ["N", 0.5, 0.3333, 0.3565], ["N", 0.6667, 0.6667, 0.3565], ["N", 0.8333, 1.0, 0.3565], ["N", 0.6667, 0.1667, 0.3565], ["N", 0.8333, 0.5, 0.3565], ["N", 0.0, 0.8333, 0.3565], ["N", 1.0, 0.3333, 0.3565], ["H", 0.3333, 1.0, 0.3352], ["H", 0.1667, 0.1667, 0.3352], ["H", 0.3333, 0.5, 0.3352], ["H", 0.5, 0.8333, 0.3352], ["H", 0.6667, 0.6667, 0.3352], ["H", 0.6667, 0.1667, 0.3352], ["H", 0.8333, 0.5, 0.3352], ["H", 0.0, 0.8333, 0.3352], ["H", 1.0, 0.3333, 0.3352], ["Ga", 0.0025, 0.4994, 0.0001], ["Ga", 0.1664, 0.8344, 0.0007], ["Ga", 0.9996, 0.9999, 0.9994], ["Ga", 0.1667, 0.3321, 0.0], ["Ga", 0.3337, 0.6666, 0.999], ["Ga", 0.3351, 0.1685, 0.0024], ["Ga", 0.4999, 0.5001, 0.9999], ["Ga", 0.6662, 0.8345, 0.9974], ["Ga", 0.4948, 0.9951, 0.9995], ["Ga", 0.6696, 0.331, 0.0004], ["Ga", 0.833, 0.663, 0.9986], ["Ga", 0.8368, 0.1661, 0.9997], ["N", 0.1675, 0.6676, 0.013], ["N", 0.3336, 0.0011, 0.0142], ["N", 0.1658, 0.1661, 0.014], ["N", 0.3325, 0.4996, 0.0132], ["N", 0.4995, 0.831, 0.0131], ["N", 0.5041, 0.3352, 0.0133], ["N", 0.6678, 0.6676, 0.0119], ["N", 0.8333, 0.9978, 0.0128], ["N", 0.6664, 0.1613, 0.0126], ["N", 0.8361, 0.4992, 0.0138], ["N", 0.9974, 0.8321, 0.0127], ["N", 0.0009, 0.3329, 0.0134], ["Ga", 0.1671, 0.6667, 0.0541], ["Ga", 0.3338, 1.0, 0.0547], ["Ga", 0.1659, 0.1666, 0.0546], ["Ga", 0.3331, 0.5002, 0.0541], ["Ga", 0.5002, 0.8329, 0.0538], ["Ga", 0.5011, 0.3342, 0.0544], ["Ga", 0.6673, 0.6676, 0.0534], ["Ga", 0.833, 0.9991, 0.0538], ["Ga", 0.6665, 0.1654, 0.0538], ["Ga", 0.8341, 0.5004, 0.0543], ["Ga", 0.9992, 0.8331, 0.0539], ["Ga", 0.0001, 0.3333, 0.0543], ["N", 0.0, 0.5, 0.0678], ["N", 0.1667, 0.8333, 0.0678], ["N", 0.0, 0.0, 0.0678], ["N", 0.1667, 0.3333, 0.0678], ["N", 0.3333, 0.6667, 0.0678], ["N", 0.3333, 0.1667, 0.0678], ["N", 0.5, 0.5, 0.0678], ["N", 0.6667, 0.8333, 0.0678], ["N", 0.5, 0.0, 0.0678], ["N", 0.6667, 0.3333, 0.0678], ["N", 0.8333, 0.6667, 0.0678], ["N", 0.8333, 0.1667, 0.0678], ["Ga", 0.0, 0.5, 0.1087], ["Ga", 0.1667, 0.8333, 0.1087], ["Ga", 0.0, 0.0, 0.1087], ["Ga", 0.1667, 0.3333, 0.1087], ["Ga", 0.3333, 0.6667, 0.1087], ["Ga", 0.3333, 0.1667, 0.1087], ["Ga", 0.5, 0.5, 0.1087], ["Ga", 0.6667, 0.8333, 0.1087], ["Ga", 0.5, 0.0, 0.1087], ["Ga", 0.6667, 0.3333, 0.1087], ["Ga", 0.8333, 0.6667, 0.1087], ["Ga", 0.8333, 0.1667, 0.1087], ["N", 0.1667, 0.6667, 0.1222], ["N", 0.3333, 1.0, 0.1222], ["N", 0.1667, 0.1667, 0.1222], ["N", 0.3333, 0.5, 0.1222], ["N", 0.5, 0.8333, 0.1222], ["N", 0.5, 0.3333, 0.1222], ["N", 0.6667, 0.6667, 0.1222], ["N", 0.8333, 1.0, 0.1222], ["N", 0.6667, 0.1667, 0.1222], ["N", 0.8333, 0.5, 0.1222], ["N", 0.0, 0.8333, 0.1222], ["N", 1.0, 0.3333, 0.1222], ["Ga", 0.1667, 0.6667, 0.1631], ["Ga", 0.3333, 1.0, 0.1631], ["Ga", 0.1667, 0.1667, 0.1631], ["Ga", 0.3333, 0.5, 0.1631], ["Ga", 0.5, 0.8333, 0.1631], ["Ga", 0.5, 0.3333, 0.1631], ["Ga", 0.6667, 0.6667, 0.1631], ["Ga", 0.8333, 1.0, 0.1631], ["Ga", 0.6667, 0.1667, 0.1631], ["Ga", 0.8333, 0.5, 0.1631], ["Ga", 0.0, 0.8333, 0.1631], ["Ga", 1.0, 0.3333, 0.1631], ["N", 0.0, 0.5, 0.1765], ["N", 0.1667, 0.8333, 0.1765], ["N", 0.0, 0.0, 0.1765], ["N", 0.1667, 0.3333, 0.1765], ["N", 0.3333, 0.6667, 0.1765], ["N", 0.3333, 0.1667, 0.1765], ["N", 0.5, 0.5, 0.1765], ["N", 0.6667, 0.8333, 0.1765], ["N", 0.5, 0.0, 0.1765], ["N", 0.6667, 0.3333, 0.1765], ["N", 0.8333, 0.6667, 0.1765], ["N", 0.8333, 0.1667, 0.1765], ["Ga", 0.0, 0.5, 0.2175], ["Ga", 0.1667, 0.8333, 0.2175], ["Ga", 0.0, 0.0, 0.2175], ["Ga", 0.1667, 0.3333, 0.2175], ["Ga", 0.3333, 0.6667, 0.2175], ["Ga", 0.3333, 0.1667, 0.2175], ["Ga", 0.5, 0.5, 0.2175], ["Ga", 0.6667, 0.8333, 0.2175], ["Ga", 0.5, 0.0, 0.2175], ["Ga", 0.6667, 0.3333, 0.2175], ["Ga", 0.8333, 0.6667, 0.2175], ["Ga", 0.8333, 0.1667, 0.2175], ["N", 0.1667, 0.6667, 0.2309], ["N", 0.3333, 1.0, 0.2309], ["N", 0.1667, 0.1667, 0.2309], ["N", 0.3333, 0.5, 0.2309], ["N", 0.5, 0.8333, 0.2309], ["N", 0.5, 0.3333, 0.2309], ["N", 0.6667, 0.6667, 0.2309], ["N", 0.8333, 1.0, 0.2309], ["N", 0.6667, 0.1667, 0.2309], ["N", 0.8333, 0.5, 0.2309], ["N", 0.0, 0.8333, 0.2309], ["N", 1.0, 0.3333, 0.2309], ["H", 0.3333, 1.0, 0.2523], ["H", 0.1667, 0.1667, 0.2523], ["H", 0.3333, 0.5, 0.2523], ["H", 0.5, 0.8333, 0.2523], ["H", 0.6667, 0.6667, 0.2523], ["H", 0.6667, 0.1667, 0.2523], ["H", 0.8333, 0.5, 0.2523], ["H", 0.0, 0.8333, 0.2523], ["H", 1.0, 0.3333, 0.2523], ["Er", 0.5126, 0.677, 0.9314], ["Ti", 0.1074, 0.287, 0.8108], ["O", 0.3822, 0.3687, 0.7055], ["O", 0.7391, 0.2807, 0.7085], ["Er", 0.3199, 0.1399, 0.8851], ["Ti", 0.5781, 0.122, 0.7132], ["O", 0.5934, 0.4315, 0.7905], ["O", 0.9929, 0.337, 0.8281], ["O", 0.3168, 0.4864, 0.92], ["Ti", 0.3228, 0.9999, 0.639], ["O", 0.0459, 0.3432, 0.9143], ["Ti", 0.8374, 0.4835, 0.9456], ["O", 0.5699, 0.5194, 0.8432], ["O", 0.1856, 0.6637, 0.9182], ["O", 0.1617, 0.337, 0.6298], ["O", 0.4426, 0.1592, 0.7264], ["O", 0.9452, 0.5145, 0.7301], ["O", 0.3215, 0.6638, 0.96], ["Ti", 0.1888, 0.024, 0.9449], ["O", 0.8757, 0.0836, 0.9088], ["Er", 0.8035, 0.4971, 0.7723], ["O", 0.3498, 0.3316, 0.7592], ["O", 0.182, 0.8658, 0.9626], ["O", 0.042, 0.1367, 0.8397], ["O", 0.9247, 0.8154, 0.675], ["O", 0.6869, 0.7184, 0.8102], ["O", 0.4947, 0.7588, 0.6943], ["O", 0.5037, 0.474, 0.6272], ["O", 0.6163, 0.8424, 0.8437], ["Ti", 0.999, 0.1686, 0.9368], ["O", 0.8283, 0.6773, 0.627], ["O", 0.8048, 0.4638, 0.821], ["O", 0.6975, 0.375, 0.6235], ["O", 0.0587, 0.7398, 0.7019], ["Er", 0.9722, 0.1626, 0.6554], ["O", 0.7881, 0.9168, 0.7703], ["O", 0.3304, 0.5016, 0.67], ["O", 0.1773, 0.9927, 0.8564], ["O", 0.6039, 0.1502, 0.9084], ["Ti", 0.2072, 0.5328, 0.6473], ["O", 0.6009, 0.2131, 0.8217], ["O", 0.166, 0.8452, 0.6247], ["Er", 0.5653, 0.8827, 0.656], ["O", 0.6616, 0.8081, 0.6251], ["O", 0.6546, 0.8428, 0.959], ["Ti", 0.6884, 0.2939, 0.887], ["O", 0.4557, 0.3451, 0.9132], ["O", 0.4719, 0.8438, 0.9168], ["O", 0.285, 0.9943, 0.6742], ["O", 0.8826, 0.7182, 0.7539], ["Ti", 0.9401, 0.35, 0.7113], ["Er", 0.0159, 0.677, 0.6543], ["Er", 0.469, 0.5356, 0.7855], ["O", 0.1332, 0.1618, 0.6837], ["O", 0.006, 0.4932, 0.9604], ["Er", 0.8221, 0.6189, 0.709], ["O", 0.1627, 0.329, 0.9608], ["O", 0.7882, 0.9586, 0.6676], ["O", 0.7931, 0.2514, 0.8632], ["O", 0.3213, 0.1546, 0.6252], ["Ti", 0.9424, 0.8935, 0.7668], ["O", 0.9508, 0.3315, 0.6736], ["O", 0.0232, 0.0202, 0.9602], ["Ti", 0.1628, 0.5109, 0.935], ["O", 0.9299, 0.1931, 0.7238], ["O", 0.8027, 0.4485, 0.9082], ["Ti", 0.0261, 0.9608, 0.8387], ["O", 0.858, 0.1553, 0.9609], ["O", 0.5424, 0.3244, 0.667], ["O", 0.489, 0.6033, 0.7373], ["O", 0.4963, 0.7605, 0.7853], ["O", 0.8639, 0.8305, 0.8567], ["O", 0.5451, 0.3087, 0.8675], ["Ti", 0.6543, 0.8631, 0.8051], ["Er", 0.4827, 0.7976, 0.7407], ["O", 0.5768, 0.6413, 0.8886], ["Ti", 0.6753, 0.7229, 0.852], ["Er", 0.9757, 0.2402, 0.8727], ["Ti", 0.3256, 0.8405, 0.9348], ["O", 0.8133, 0.3072, 0.7799], ["O", 0.5795, 0.0648, 0.6775], ["Er", 0.1088, 0.962, 0.6993], ["O", 0.8101, 0.1679, 0.6278], ["O", 0.0223, 0.9193, 0.8011], ["Er", 0.7363, 0.2738, 0.6583], ["O", 0.2802, 0.4278, 0.8085], ["O", 0.0469, 0.5281, 0.6264], ["Ti", 0.4729, 0.3347, 0.7342], ["O", 0.4753, 0.4921, 0.9614], ["O", 0.2749, 0.7502, 0.7366], ["O", 0.1782, 0.158, 0.9188], ["O", 0.8197, 0.5084, 0.6705], ["Ti", 0.8295, 0.8463, 0.6458], ["O", 0.0468, 0.2264, 0.7754], ["O", 0.1714, 0.6265, 0.6751], ["Ti", 0.3381, 0.3494, 0.9392], ["Ti", 0.7817, 0.2535, 0.8182], ["Ti", 0.4756, 0.5826, 0.698], ["Er", 0.3308, 0.3056, 0.6597], ["Ti", 0.6502, 0.4835, 0.6489], ["O", 0.3231, 0.1785, 0.9634], ["Ti", 0.1377, 0.6341, 0.7154], ["O", 0.6364, 0.6044, 0.6813], ["O", 0.2839, 0.9769, 0.917], ["O", 0.7462, 0.0732, 0.8079], ["Ti", 0.6227, 0.3889, 0.8259], ["O", 0.4743, 0.9749, 0.9612], ["O", 0.3435, 0.6734, 0.627], ["Er", 0.6609, 0.0282, 0.935], ["O", 0.0614, 0.0176, 0.7398], ["O", 0.3036, 0.3272, 0.8688], ["O", 0.4762, 0.9854, 0.6258], ["O", 0.9705, 0.9937, 0.6263], ["Er", 0.1558, 0.2632, 0.7328], ["O", 0.7025, 0.3336, 0.9627], ["O", 0.6151, 0.0229, 0.7388], ["O", 0.8337, 0.6307, 0.9606], ["Er", 0.8188, 0.1268, 0.7634], ["O", 0.1352, 0.4524, 0.7199], ["O", 0.6611, 0.4593, 0.7364], ["Ti", 0.475, 0.4446, 0.878]]}, "definitions": "The barrier for holes is the channel's valence edge less the insulator's, and that for electrons is the insulator's conduction edge less the channel's. By our own rule, the glass's valence edge passes over one filled level for every 20 anions, which in oxides usually puts it 0.2 to 0.7 eV under the highest, and with nitrogen can put it further. Its conduction edge passes over up to as many empty levels that are spread over fewer than ten atoms.", "notes_on_the_results": {"known_limit": "Against 12 measured cases on GaN and SiC, ten of this method's conduction edges were within about 0.8 eV, as often high as low. MgO's was about 3 eV too low, and that of an oxide of Al and Ti 1.5 eV too high. So a change in the barrier for electrons between insulators was no better than predicting none. Where our DFT code holds a lanthanide's 4f shell in the core, it uses pslibrary's PAW files with an added f projector. That projector was set by agreement with VASP, so a repeat in VASP isn't wholly independent. "}, "run_times": ["r²SCAN and HSE06 on the channel's crystal in our DFT code (4 atoms): 11 s on 16 vCPUs (Intel Xeon).", "melt, quench and vibrations of the glass with PET-MAD, 6 runs (98 atoms): 1,805 to 2,262 s each on 4 vCPUs (AMD EPYC).", "r²SCAN relaxation of the glass in our DFT code, 6 runs (98 atoms): 134 to 390 s each on 16 vCPUs (AMD EPYC).", "levels of the glass in our DFT code, once with HSE06 and twice with dielectric-dependent PBE0, 6 runs (98 atoms): 237 to 1,114 s each on 16 vCPUs (AMD EPYC, Intel Xeon).", "melt and quench of the insulator on the channel with PET-MAD, 10 runs (289 atoms): 1,018 to 2,048 s each on 16 vCPUs (AMD EPYC).", "r²SCAN relaxation of the stack in our DFT code, 10 runs (379 atoms): 440 to 1,015 s each on 16 vCPUs (AMD EPYC, Intel Xeon)."]}